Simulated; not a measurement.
{"fragment": "SiH", "formula": "SiH", "covered_by": "Si*, 20 in the cell, or 14.8 a nm²", "face": "Mo₃Si(110)", "about": "Part of a network of reactions for the thermal atomic layer deposition of Mo3Si on itself. The slab was cut from the crystal at rev-vdW-DF2's lattice (a = 4.891 Å), and is 6.7 Å thick, with its lowest 44% of atoms held and Si outermost. In rev-vdW-DF2 it had the lowest surface energy of 15 endings of 5 low-index faces that aren't polar, each in its smallest cell, at chemical potentials midway between those of the film's equilibria with its two neighbouring solids. In rev-vdW-DF2's tests of this slab with Cl, CO and an adatom, a finer k-mesh than the energies' moved an energy of adsorption by up to 0.008 eV (0.5%), a wider cell (where the site was the same) by 0.005 eV (0.3%), and more held layers by 0.05 eV (3.1%), where the percentages are of those energies' mean size.", "method": "Plane-wave PAW DFT in our DFT code. rev-vdW-DF2 made the structures and vibrations, from starts that learned potentials proposed, and r²SCAN+rVV10, optB88-vdW and RPBE are single points on those structures. optB88-vdW is close kin to rev-vdW-DF2, so their agreement shows little. RPBE has no dispersion, so it binds large fragments too weakly, to the slab and to each other. A star marks what is adsorbed. Energies are electronic, with no zero-point energy unless they say so. PET-MAD ran with D3 dispersion. The slab is Mo48Si24, with its lowest 32 atoms held, in a cell of 1.35 nm² by 25 Å, with a dipole correction. Its k-mesh is 2×2 shifted for structures and 3×3 shifted for energies, which are extrapolated from a Gaussian smearing of 0.2 eV. Each energy had a search for lower electronic states. rev-vdW-DF2's also tested for a magnet, and the other methods have spin only where it found one. In a bond or a structure the slab's atoms are marked (s) and the layer's (l), and z is from the slab's highest atom under the layer alone. Atoms count as bonded within 1.22 times the sum of their covalent radii plus 0.1 Å, and hollows of different stacking aren't told apart. Wavenumbers are with the slab held still, so by the reduced mass the stretch of a bond to one of its atoms is too low, by up to about half where that atom is much the lighter. The layer is held still too, so the stretch of a heavy atom's bond to one of its light atoms can be several times too low. The layer serves as the surface. Its atoms stay near their places in the lowest arrangement found in which all touch the slab, and none of the slab's moves by over about 1.8 Å. Each energy is taken against that layer alone. Whatever the equation names is added to the whole layer. Whether such a layer would form, or last at a process's temperature, isn't tested here.", "the_layer_alone_in_rev-vdW-DF2": {"copies_by_their_bonds": {"Si to 3 Mo and 2 Si": 8, "Si to 2 Mo and 1 Si": 4, "Si to 1 Mo and 1 Si": 4, "Si to 2 Mo and 2 Si": 2, "Si to 1 Mo": 2}, "contacts_of_bonding_length_between_copies": {"Si–Si": 27}}, "known_errors": ["Against 9 binding energies of H, O and small molecules on Ru, Rh and Ir, derived from measurements, the mean absolute error was 0.33 eV (29% of the mean size) in rev-vdW-DF2, 0.49 (43%) in r²SCAN+rVV10, 0.33 (29%) in optB88-vdW and 0.29 (25%) in RPBE. In rev-vdW-DF2, all of them were too strong. RPBE's error is mostly that of NH₃ and two alkanes, which it binds too weakly or not at all. In rev-vdW-DF2, 7 differences between them of over 0.2 eV (0.61 on average) were 25% off, and 100% had the right sign. So rev-vdW-DF2 missed our pass mark (0.2 eV and 25%, with differences under 50% off and 85% right in sign). Trends between faces are barely tested. No measured case had a halogen, a precursor or a large ligand, or was on Mo or a compound.", "That check is of clean faces. Among spectators only two values were checked, water's binding among O on Ru and CO's barrier to burning among O on Rh (with 0.44 of a layer, against the measured 0.5), and the mean absolute error was 0.18 eV (20% of the mean size) in rev-vdW-DF2, 0.33 (37%) in r²SCAN+rVV10, 0.18 (21%) in optB88-vdW and 0.27 (30%) in RPBE. These are too few for a pass.", "A lower arrangement may exist. A fragment that is no step's reactant has seldom had such a start.", "Of 161 random states and tops on covered faces, a search twice as long from another seed found one lower by over 0.1 eV for 29 (18%), by 1.12 eV at most, and only a higher one for 25. It found one for 1 of the 2 that had none.", "In 14 random cases with no spin in the narrower cells, VASP's r²SCAN+rVV10 gave the saddles' heights over their two ends within 0.008 eV of this program's on average (1.0% of their mean size), and 0.04 eV at worst."], "search": "The learned potential PET-MAD relaxed 32 starts, and then 16 changes to the lowest. Another learned potential relaxed the lowest again, with more starts. DFT relaxed 5 of the proposed structures.", "reaction": "SiH4(g) → SiH* + 1.5 H2(g)", "its_energy_eV": {"covered": {"rev-vdW-DF2": 0.01, "r²SCAN+rVV10": -0.07, "optB88-vdW": 0.19, "RPBE": 0.34, "range": "0.41 eV, 269% of their mean size (0.26 eV without RPBE)", "signs": "differ"}, "clean": {"rev-vdW-DF2": -0.68, "r²SCAN+rVV10": -0.7, "optB88-vdW": -0.55, "RPBE": -0.39}}, "rise_from_the_clean_face_eV": {"rev-vdW-DF2": 0.69, "r²SCAN+rVV10": 0.63, "optB88-vdW": 0.74, "RPBE": 0.72, "range": "0.11 eV, 16% of their mean size (0.11 eV without RPBE)", "signs": "agree"}, "in_rev-vdW-DF2": {"bonded": "Si to 4 Si", "bonded_on_the_clean_face": "Si to 2 Mo and 2 Si", "bonds_to_the_slab_Å": {"Si1–Si(l)": [2.39, 2.4, 2.4], "Si1–Si(s)": [2.62]}, "own_bonds_Å": {"Si1–H2": 1.51}, "bader_charge_e": -0.03, "bader_charges_e": {"Si1": 0.57, "H2": -0.61}, "work_function_eV": {"the_layer_alone": 4.7, "with_it": 4.59}, "wavenumbers_cm-1": "174 277 288 414 560 2061", "structure_Å": "Si1 0.00 0.00 2.31; H2 0.29 -0.52 3.70; Si(s) 1.03 0.23 -0.08; Si(l) -1.86 0.60 0.92; Si(l) -0.05 -1.86 0.82; Si(l) 0.66 2.19 1.59"}, "doubts": ["Some of these results are doubtful; see the notes after them."], "notes_on_the_results": {"doubts": ["In rev-vdW-DF2 3 of 5 starts of SiH* didn't stay as they were. The lowest of those moved an atom of the surface by 1.6 Å, 0.04 eV below the given state, which may be short-lived.", "In rev-vdW-DF2 1 of 4 starts of SiH* on the clean face didn't stay as they were. The lowest of those became H* + Si*, 0.14 eV above the given state, which may be short-lived."]}, "run_times": ["a search for a fragment's layers with the learned potential PET-MAD (104 atoms): 2,033 s on 16 vCPUs (AMD EPYC).", "anneals by molecular dynamics, and relaxations with a learned potential, and not DFT (92 atoms): 119 s on one shared H100.", "relaxations with a learned potential, and not DFT, 2 runs (92 to 94 atoms): 2 to 18 s each on one shared H100.", "rev-vdW-DF2 relaxation of a slab in our DFT code, 10 runs (92 to 94 atoms): 88 to 461 s each on 16 vCPUs (AMD EPYC, Intel Xeon).", "rev-vdW-DF2 single point on a slab in our DFT code, with a search for lower electronic states, 5 runs (92 to 94 atoms): 17 to 721 s each on 16 vCPUs (AMD EPYC, Intel Xeon).", "a search for a fragment's poses with the learned potential PET-MAD (94 atoms): 142 s on 16 vCPUs (AMD EPYC).", "r²SCAN+rVV10 single point on a slab in our DFT code, with a search for lower electronic states, 2 runs (92 to 94 atoms): 210 to 215 s each on 16 vCPUs (AMD EPYC, Intel Xeon).", "optB88-vdW single point on a slab in our DFT code, with a search for lower electronic states, 2 runs (92 to 94 atoms): 51 to 67 s each on 16 vCPUs (AMD EPYC).", "RPBE single point on a slab in our DFT code, with a search for lower electronic states, 2 runs (92 to 94 atoms): 57 to 129 s each on 16 vCPUs (Intel Xeon).", "rev-vdW-DF2 force constants of an adsorbate by finite differences in our DFT code (94 atoms): 197 s on 16 vCPUs (AMD EPYC)."]}